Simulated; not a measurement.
{"formula": "CaMoO4", "space_group": "I4_1/a", "property": "band gap's change with temperature", "method": {"name": "the non-adiabatic theory of Allen, Heine and Cardona, with r²SCAN's electrons and harmonic phonons from displaced atoms in a supercell, and a learned potential's thermal expansion", "program": "VASP 6.6.1, with our DFT code for the Born charges, the electronic permittivity and the expansion's effect on the gap; UPET 0.3.1 for the learned potentials; phonopy 4.13.0 to test the phonons; and our own scripts for the force constants, the longest polar waves, Fröhlich's estimate and the expansion", "known_error": "In our tests on tetrahedral group IV, III–V and II–VI semiconductors, 12 slopes near 300 K were typically 12% off measurement, mostly too gentle, and 15 zero-point shifts 40% off (most against the values in Miglio et al., arXiv:2011.12765), mostly too large in size, but other crystals may err far more: in LiH the method missed nearly all of the gap's measured fall from 0 to 300 K."}, "notes": ["Each shift, and each change of the cell, is from the static crystal, whose atoms are at rest. A band edge's shift is positive upward in energy. The edges' wave vectors are the ground state's, and a real or warm crystal may order its valleys otherwise. Excitons, spin–orbit coupling and the phonons' anharmonicity are left out.", "The thermal expansion is by the quasi-harmonic approximation to first order, in the learned potential PET-OMAD, on a structure that the potential relaxed and DFT didn't. Its strains are put on the cell that is given, and DFT gives their effect on the gap.", "Such potentials' expansions are typically 10 to 20% off measurement, and sometimes far more, and they often err on which axis expands more.", "The phonons were calculated in one supercell, of 96 atoms and with one wave vector for its electrons, and interpolated to a mesh of 14×14×14, with a correction for longer polar waves.", "A broadening of the levels by 20 meV leaves the polar phonons' part of the slope unsure by about 20%, and usually too steep.", "Fröhlich's binding, αħω, is what the field of the polar phonons alone would give a carrier at its band edge, and is only for comparison. Its mass is the square of the mean of √m over directions and over the edge's bands, a polar phonon's energy from the edge.", "The gap at 300 K is the ground state's gap plus the shift, so it has that gap's error.", "The remaining notes are on the crystal's structure and ground state.", "In a wide-gap oxide of Ti, V, Nb, Ta, Mo or W, the gap in r²SCAN is typically 0 to 15% below the measured edge of absorption, by our tests."], "caution": "The crystal's structure or ground state is in some doubt; see the notes after the results.", "structure": {"origin_choice": 2, "cell": {"a": 5.226, "c": 11.383}, "sites": [["Ca", "4a", 0, 0.25, 0.125], ["Mo", "4b", 0, 0.25, 0.625], ["O", "16f", 0.1506, 0.0075, 0.7097]], "relaxed_in": "r²SCAN", "starting_structure": "a measured one from the Crystallography Open Database"}, "values": {"slope_at_300_K_meV_per_K": -0.86, "zero_point_shift_meV": -630, "shift_at_300_K_meV": -764, "change_from_0_to_300_K_meV": -134, "band_gap_at_300_K_in_r²SCAN_eV": 3.04, "by_vibrations_at_a_fixed_lattice": {"slope_at_300_K_meV_per_K": -0.9, "zero_point_shift_meV": -636, "shift_at_300_K_meV": -777}, "by_thermal_expansion": {"slope_at_300_K_meV_per_K": 0.04, "zero_point_shift_meV": 7, "shift_at_300_K_meV": 14}, "valence_edge_at_a_fixed_lattice": {"at": "Γ", "slope_at_300_K_meV_per_K": 0.46, "zero_point_shift_meV": 305, "shift_at_300_K_meV": 379}, "conduction_edge_at_a_fixed_lattice": {"at": "Γ", "slope_at_300_K_meV_per_K": -0.44, "zero_point_shift_meV": -331, "shift_at_300_K_meV": -398}, "frohlich_coupling": {"hole": 4.6, "electron": 4.7}, "frohlich_binding_meV": {"hole": 280, "electron": 281}, "frohlich_mass_m_e": {"hole": 3.0, "electron": 3.0}, "mean_electronic_permittivity": 3.7, "mean_static_permittivity": 10.9, "mean_polar_phonon_meV": 60, "mean_phonon_meV": 47, "rms_displacement_along_one_axis_pm": {"O": {"0 K": 6.0, "300 K": 9.7}, "Ca": {"0 K": 4.8, "300 K": 8.4}, "Mo": {"0 K": 3.5, "300 K": 7.5}}, "volume_change_in_a_learned_potential_percent": {"0 K": 0.95, "300 K": 1.89}, "axes_change_at_300_K_in_a_learned_potential_percent": {"a": 0.49, "c": 0.9}}, "measured": ["Measured: band gap 4.5 eV (tetragonal scheelite, single crystal, optical absorption).", "Measured: band gap 3.79 eV (tetragonal scheelite, powder, UV-vis diffuse reflectance).", "Measured: static permittivity 10.8 (ceramic, at microwave frequency).", "Measured: static permittivity 10.79 (scheelite, tetragonal, ceramic, microwave dielectric measurement).", "Measured: static permittivity 10.79."], "ground_state": {"method": "r²SCAN", "program": "our DFT code", "energy_above_hull_meV_per_atom": 0, "band_gap_eV": 3.8, "magnetic_order": "none"}, "notes_on_the_results": {"notes": ["A second learned potential, PET-MAD, gives its own expansion, likewise of a structure that it relaxed, which moves the gap by +4 meV at 0 K and +7 meV at 300 K, with a slope of +0.017 meV/K.", "Halving that mesh moves the shifts at 0 and 300 K by 6 and 16 meV, and the slope by 0.06 meV/K.", "In VASP's runs for the vibrations, the gap between the wave vectors of the ground state's edges is 3.76 eV before any shift.", "The remaining notes are on the crystal's structure and ground state.", "Learned potentials relaxed some other structures of this formula and put them higher, and DFT didn't calculate them, so one may still be lower."]}, "run_times": {"this_property": ["Our DFT code, r²SCAN single point, 8 runs (12 atoms): from 3 s (75 k-points) to 8 s (245 k-points) on 4 vCPUs (Intel Xeon), summing to 53 s.", "Our DFT code, r²SCAN DFPT permittivity and Born charges with their ground state (12 atoms, 75 k-points): 57 s on 16 vCPUs (Intel Xeon).", "The learned potential PET-OMAD, relaxation, and quasi-harmonic phonons in supercells (12-atom unit cell): 95 s on 4 vCPUs (AMD EPYC).", "Our DFT code, r²SCAN single point with band energies, 7 runs (12 atoms, 75 k-points, bands at 24 k-points): 4 to 5 s each on 4 vCPUs (Intel Xeon), summing to 30 s.", "The learned potential PET-MAD, relaxation, and quasi-harmonic phonons in supercells (12-atom unit cell): 2.2 min on 4 vCPUs (AMD EPYC)."]}}